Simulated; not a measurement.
{"formula": "CsYb3Se4", "space_group": "P6_3/mmc", "property": "plasma frequency and Fermi velocity", "method": {"name": "r²SCAN+rVV10", "program": "The DFT code and BoltzTraP2 26.3.1", "known_error": "In our tests on 28 metals, its plasma frequencies missed the measured ones by 13% in the median and were mostly too high, most of all in the magnets Fe and FeSn, at 1.7 and 2.6 times the measured."}, "notes": ["BoltzTraP2 interpolated the bands from 736 irreducible k-points. The sums over the Fermi surface are at 300 K, without spin–orbit coupling. The plasma frequency is Drude's, unscreened. All electrons are taken to have one mean free path λ, which isn't calculated. Correlations that make electrons heavier are left out.", "These are the figures of the magnetic order that is given, and can change much with that order.", "The remaining notes are on the crystal's structure and ground state.", "r²SCAN binds trivalent Yb too weakly, by about 0.6 eV for each Yb atom beyond its usual error, and divalent YbCl₂ by 0.4, in our tests against measurement. It also puts Yb's filled 4f levels too high, which narrows the gap of a compound of divalent Yb or closes it.", "r²SCAN+rVV10 can give a metal moments that are too large, or that the real one lacks, and can choose the wrong order."], "caution": "Some of these results are doubtful; see the notes after them.", "values": {"plasma_frequency_eV": 0.35, "rms_fermi_velocity_1e5_m_per_s": 0.25, "resistivity_times_mean_free_path_1e-16_ohm_m2": 129, "lowest_plasma_frequency_eV": 0.09, "highest_plasma_frequency_eV": 0.42, "resistivity_times_mean_free_path_along_best_axis_1e-16_ohm_m2": 90.6, "resistivity_times_mean_free_path_along_worst_axis_1e-16_ohm_m2": 888, "spin_polarisation_of_current_percent": -100}, "structure": {"cell": {"a": 4.175, "c": 29.95}, "sites": [["Cs", "2c", "1/3", "2/3", 0.25], ["Yb", "2a", 0, 0, 0], ["Yb", "4f", "1/3", "2/3", 0.6148], ["Se", "4e", 0, 0, 0.1627], ["Se", "4f", "1/3", "2/3", 0.0546]], "relaxed_in": "r²SCAN+rVV10", "starting_structure": "a calculated one from the Materials Project"}, "ground_state": {"method": "r²SCAN+rVV10", "program": "dft", "energy_above_hull_meV_per_atom": 0, "magnetic_order": "ferromagnetic", "kind_of_order_is_decided_in_this_method": false}, "notes_on_the_results": {"notes": ["Those differ slightly, which adds to the error of any difference between the runs, and can by itself fail a check.", "The plasma frequency is 0.42 eV in the ab plane and 0.09 along c, with a root mean square of 0.35.", "The resistivity times λ is 90.6 × 10⁻¹⁶ Ω m² in the ab plane and 888 along c, with a harmonic mean of 129.", "The mean plasma frequency is 0.00 eV for the majority spin and 0.35 eV for the minority spin, which add in squares. In these sums the two spins have 0.00 and 2.01 states per eV and atom. With one relaxation time, the current's spin polarisation is 100%, in favour of the minority spin.", "A plasma frequency under 0.2 eV may be mostly the k-mesh's noise.", "The remaining notes are on the crystal's structure and ground state.", "The magnetic order is undecided, since the lowest states are too close to rank with confidence.", "The magnetic order is in doubt, since the runs that ranked the orders may have filled the orbitals differently.", "With an open 4f shell on Yb, the crystal may really have a gap: in our tests r²SCAN left none in NaYbS₂, to which HSE06 gave 2.2 eV."]}, "run_times": {"this_property": ["r²SCAN+rVV10 single point with band energies, 7 runs (16 atoms, 288 k-points, spin-polarised): from 3.6 min (bands at 32 k-points) to 10 min (bands at 288 k-points) on 16 vCPUs (AMD EPYC), summing to 38 min.", "r²SCAN+rVV10 single point with band energies, 11 runs (16 atoms, 288 k-points, spin-polarised): from 44 s (bands at 32 k-points) to 2.8 min (bands at 320 k-points) on 16 vCPUs (AMD EPYC), summing to 19 min.", "BoltzTraP2, band interpolation and Boltzmann transport, 5 runs (16 atoms, 28 bands): from 4 s (32 irreducible k-points) to 15 s (736 irreducible k-points) on 4 vCPUs (AMD EPYC), summing to 37 s.", "Together these used 15 vCPU-hours."]}}